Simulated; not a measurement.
{"formula": "EuYbHg2Bi4", "space_group": "I4mm", "property": "magnetic ground state among collinear orders", "method": {"name": "r²SCAN+rVV10", "program": "dft", "known_error": "On compounds whose moments are Eu's in our tests, it told rightly whether a magnet has a net moment or is an antiferromagnet in 40 of 65, gave a net moment to 25 of the 51 antiferromagnets, and gave moments to all 6 that have no magnetic order. Its competing phases and elements may have used any of our builds. Put on one zero, their energies agreed within 0.13 meV per atom in nine of ten, but about one magnetic run in fifty ended in another state."}, "notes": ["The moments are spins alone, and a site's is that within a sphere whose radius is about 0.4 of its atom's shortest bond.", "The values with spin–orbit coupling rest on a further run, with no atom moved and the spins started along c. All the others leave it out.", "r²SCAN can make the volume of a compound of divalent Eu 5% too small. r²SCAN binds trivalent Yb too weakly, by about 0.6 eV for each Yb atom beyond its usual error, and divalent YbCl₂ by 0.4, in our tests against measurement."], "caution": "Some of these results are doubtful; see the notes after them.", "values": {"magnetic_order": "antiferromagnetic", "kind_of_order_is_decided_in_this_method": true, "net_moment_μB_per_formula_unit": 0.0, "site_moments_μB": {"Eu": [6.87, -6.87]}, "with_spin_orbit": {"sizes_of_spin_moments_μB": {"Eu": 6.84}}, "without_it_on_the_same_k_points": {"sizes_of_spin_moments_μB": {"Eu": 6.87}}, "list_of_orders": [{"order": "the ground state's order (spins opposed in half of the Eu–Eu pairs at 4.80 Å and half at 10.26 Å)", "energy_meV_per_magnetic_atom": -10.2}, {"order": "spins opposed in none of the Eu–Eu pairs at 4.80 Å and all at 10.26 Å", "energy_meV_per_magnetic_atom": -4.2}, {"order": "parallel spins", "energy_meV_per_magnetic_atom": 0}, {"order": "spins opposed in all of the Eu–Eu pairs at 4.80 Å and half at 10.26 Å", "energy_meV_per_magnetic_atom": 1.7}]}, "structure": {"cell": {"a": 4.781, "c": 19.501}, "sites": [["Eu", "2a", 0, 0, 0], ["Yb", "2a", 0, 0, 0.2508], ["Hg", "4b", 0, 0.5, 0.3729], ["Bi", "2a", 0, 0, 0.4819], ["Bi", "2a", 0, 0, 0.7665], ["Bi", "4b", 0, 0.5, 0.128]], "relaxed_in": "r²SCAN+rVV10", "starting_structure": "a calculated one from the Open Quantum Materials Database"}, "ground_state": {"method": "r²SCAN+rVV10", "program": "dft", "energy_above_hull_meV_per_atom": 16}, "notes_on_the_results": {"notes": ["By their coarse meshes of k-points, the list's energies can be several meV off.", "Spins are opposed in half of the Eu–Eu pairs at 4.78 Å and in all at 6.76 Å. The spins form alternating (101) layers, 4.6 Å apart.", "This is the lowest state found from four collinear starts. The list's distances and energies, per Eu, are from rougher runs with fewer k-points, on the structure relaxed from parallel spins. With the two compared states relaxed and with the full k-points, this state lies 9.1 meV per Eu below parallel spins.", "r²SCAN puts europium's and ytterbium's filled 4f states too high, which often closes a gap. In that functional the crystal's electrons nearly fill whole bands, so the real one may well be a semiconductor.", "Spin–orbit coupling takes the ground state's density of states at the Fermi level from 0.45 to 0.59 per eV per atom.", "r²SCAN+rVV10 can choose the wrong magnetic order in a metal."]}}